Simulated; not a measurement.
{"material": "amorphous C₅₅Si₃₃N₁₂ at 2.682 g/cm³", "family": "covalent amorphous films", "design": {"base": "C", "second": "Si", "second_percent": 33, "third": "N", "third_percent": 12, "fourth": null, "fourth_percent": 0, "packing": 94}, "nominal_atomic_percent": {"C": 55.0, "N": 12.0, "Si": 33.0}, "method": "One cell of this glass, which learned potentials quenched from the melt and DFT then relaxed. One cell's values scatter about the glass's. Springs hindered gas molecules from forming while it was hot, and where there is Si they also hinder any O from bonding to C or H. The density is an input. So fast a quench leaves far more dangling bonds than a real film has, and the composition may really crystallise or unmix. VASP then calculated the cells in r²SCAN+rVV10 at one k-point, without spin. A cell counts as relaxed if no force is over 0.15 eV/Å. A learned potential proposes how the ions follow a strain or a field, and directions in which it slides are pinned. That can leave one cell's modulus a fifth too high. The moduli are Voigt's averages, an upper bound. Neighbours are counted within 0.4 Å of the sum of their covalent radii but not across four-membered rings, and their means are over the atoms other than hydrogen. The mean bond length averages each kind of bond's median, and leaves out bonds to hydrogen. The formation energy is from the elements' crystals and molecules, whose runs had their own cutoff and k-meshes, with no correction. The electrons' responses are plain r²SCAN's. The spectrum is of independent electrons on a finer mesh, with the empty bands raised by HSE06's shift. The index is at 633 nm, from ε∞ in a finite field, with that spectrum's dispersion. A defect's absorption can pull a cell's index below √ε∞.", "check_against_measurements": {"summary": "Against measurements on deposited films, at their measured densities, this method's mean error, and its root-mean-square error in a change, were: Young's modulus 15% high and 31% (9 cases, and 4 with no value); index 31% high and 76% (10 cases, and 7 with no value); dielectric constant κ 4% low and 23% (13 cases, and 1 with no value). Over amorphous materials of all sorts, they were 1% high and 2% for 50 bond lengths, and 1% high and 13% for 53 coordination numbers. The index did no better than predicting no change. No formation energy or thermal conductivity was compared.", "properties": {"Young's modulus": {"bar": "missed, with an error in a change of 31%, against a bar of 22% and 143% for predicting no change", "least_change_taken_as_resolved": "37%"}, "dielectric constant κ": {"bar": "missed, with an error in a change of 23%, against a bar of 15% and 40% for predicting no change", "least_change_taken_as_resolved": "27%"}, "mean bond length": {"bar": "missed, with an error in a change of 2.7% among films, against a bar of 2% and 22% for predicting no change", "least_change_taken_as_resolved": "4%"}, "mean coordination number": {"bar": "missed, with an error in a change of 13% (15% among films), against a bar of 10% and 69% for predicting no change", "least_change_taken_as_resolved": "17%"}}, "failed": {"refractive index": "an error in a change of 76%, against a bar of 3.5% and 18% for predicting no change"}}, "atoms_in_the_cell": {"C": 55, "N": 12, "Si": 33}, "density_g_per_cm3": 2.682, "youngs_modulus_gpa": 251.324, "mean_coordination": 3.52, "mean_bond_length_angstrom": 1.752, "formation_energy_ev_per_atom": 0.177, "pressure_gpa": -1.128, "bulk_modulus_gpa": 150.261, "shear_modulus_gpa": 102.897, "hse06_gap_between_levels_at_gamma_ev": 0.566, "failures": ["It gave no response to a field. Its ε∞ was very uneven or far too large, as a level in the gap can make it, and is left out."], "structure_from_the_learned_potential": {"cubic_cell_side_angstrom": 10.282, "positions_angstrom": {"C": [[3.646, 7.804, 8.086], [9.271, 6.608, 4.13], [6.328, 2.238, 2.43], [9.384, 8.818, 5.472], [6.776, 1.141, 3.287], [6.144, 2.069, 5.537], [6.946, 1.288, 4.712], [2.966, 7.383, 6.846], [7.382, 8.969, 3.746], [7.952, 0.492, 5.356], [6.652, 2.409, 6.786], [1.321, 3.996, 6.953], [7.232, 7.597, 8.333], [0.028, 3.809, 6.508], [4.849, 0.573, 7.687], [2.596, 3.02, 10.045], [1.096, 9.008, 6.907], [6.459, 8.396, 9.241], [2.176, 1.172, 4.608], [6.559, 9.668, 1.496], [1.642, 7.772, 6.441], [8.619, 1.129, 6.451], [5.738, 4.132, 0.054], [6.88, 10.112, 2.88], [7.713, 6.575, 7.76], [8.001, 2.272, 7.043], [5.484, 3.97, 8.832], [0.55, 3.831, 2.761], [1.138, 1.666, 3.892], [0.885, 3.197, 4.158], [1.623, 6.035, 4.582], [2.981, 1.69, 5.679], [3.526, 3.667, 2.231], [0.298, 1.249, 7.975], [9.933, 7.556, 4.984], [5.131, 5.014, 7.994], [5.691, 7.284, 10.103], [1.479, 0.688, 8.393], [5.493, 6.258, 2.513], [8.648, 3.05, 0.898], [8.263, 9.467, 4.891], [8.125, 5.419, 7.144], [8.694, 7.244, 1.061], [10.177, 2.434, 8.793], [3.383, 5.894, 0.138], [4.082, 4.39, 5.08], [9.998, 3.559, 5.08], [0.96, 7.124, 5.379], [8.751, 3.734, 4.512], [2.937, 6.622, 3.947], [8.247, 5.985, 0.739], [10.17, 9.555, 6.446], [3.615, 9.918, 10.121], [1.972, 9.791, 7.74], [9.812, 0.575, 6.948]], "N": [[3.867, 9.311, 5.166], [1.062, 1.312, 1.072], [9.806, 9.347, 2.057], [1.21, 7.907, 10.013], [5.483, 6.924, 5.39], [4.037, 0.54, 2.569], [7.926, 6.301, 4.312], [1.925, 9.286, 2.921], [0.568, 4.986, 9.858], [1.038, 6.739, 1.873], [8.876, 0.143, 10.054], [6.482, 1.485, 9.737]], "Si": [[1.589, 6.229, 0.185], [2.201, 4.3, 5.358], [8.149, 8.712, 2.026], [9.618, 1.602, 0.071], [2.408, 7.693, 2.556], [4.866, 9.34, 8.596], [3.892, 4.138, 0.488], [1.828, 3.018, 1.595], [1.292, 3.666, 8.857], [6.408, 5.796, 0.831], [4.446, 2.587, 5.039], [4.63, 9.724, 1.373], [4.409, 7.284, 1.322], [6.505, 7.203, 3.988], [9.116, 4.611, 10.13], [5.386, 5.234, 6.084], [3.544, 0.202, 6.552], [0.375, 5.688, 3.213], [2.481, 8.738, 9.184], [2.417, 1.155, 9.934], [7.238, 10.195, 10.105], [7.628, 4.937, 5.418], [6.765, 2.657, 0.739], [8.938, 3.677, 7.848], [4.582, 2.206, 2.832], [3.901, 7.571, 5.303], [0.033, 8.049, 1.012], [0.747, 0.252, 2.518], [3.12, 10.109, 3.856], [4.087, 5.166, 3.365], [5.693, 2.075, 8.314], [4.474, 6.434, 8.971], [9.005, 3.553, 2.632]]}}, "structure_relaxed_by_dft": {"cubic_cell_side_angstrom": 10.282, "positions_angstrom": {"C": [[3.638, 7.794, 8.092], [9.278, 6.667, 4.067], [6.333, 2.261, 2.411], [9.372, 8.839, 5.441], [6.77, 1.147, 3.26], [6.114, 2.088, 5.49], [6.913, 1.287, 4.683], [2.949, 7.408, 6.833], [7.375, 8.979, 3.73], [7.91, 0.502, 5.339], [6.621, 2.471, 6.727], [1.324, 4.02, 6.97], [7.231, 7.6, 8.34], [0.028, 3.824, 6.522], [5.006, 0.521, 7.649], [2.609, 2.994, 10.034], [1.013, 8.985, 6.984], [6.439, 8.403, 9.26], [2.157, 1.102, 4.644], [6.519, 9.637, 1.506], [1.62, 7.784, 6.457], [8.567, 1.159, 6.426], [5.732, 4.13, 0.073], [6.849, 10.118, 2.87], [7.73, 6.565, 7.807], [7.97, 2.314, 7.004], [5.504, 3.957, 8.838], [0.541, 3.827, 2.772], [1.122, 1.659, 3.952], [0.894, 3.195, 4.191], [1.637, 6.049, 4.609], [3.066, 1.623, 5.627], [3.5, 3.703, 2.23], [0.245, 1.257, 7.949], [9.93, 7.567, 4.972], [5.163, 5.004, 7.99], [5.684, 7.303, 10.127], [1.366, 0.621, 8.465], [5.491, 6.242, 2.522], [8.643, 3.036, 0.9], [8.245, 9.474, 4.858], [8.137, 5.42, 7.162], [8.698, 7.244, 1.057], [10.162, 2.448, 8.774], [3.396, 5.881, 0.15], [4.08, 4.43, 5.091], [9.996, 3.592, 5.101], [0.957, 7.149, 5.381], [8.755, 3.769, 4.522], [2.942, 6.628, 3.951], [8.253, 5.982, 0.762], [10.135, 9.572, 6.432], [3.616, 9.913, 10.104], [1.678, 9.649, 8.005], [9.77, 0.591, 6.933]], "N": [[3.996, 9.274, 5.037], [1.061, 1.324, 1.1], [9.798, 9.344, 2.06], [1.234, 7.847, 10.086], [5.512, 6.918, 5.413], [4.039, 0.575, 2.548], [7.931, 6.326, 4.253], [1.919, 9.272, 2.887], [0.581, 4.952, 9.909], [1.054, 6.701, 1.91], [8.852, 0.161, 10.086], [6.456, 1.468, 9.748]], "Si": [[1.606, 6.185, 0.235], [2.201, 4.344, 5.373], [8.133, 8.703, 2.011], [9.604, 1.624, 0.057], [2.424, 7.684, 2.561], [4.828, 9.331, 8.595], [3.903, 4.119, 0.487], [1.814, 3.035, 1.59], [1.296, 3.665, 8.864], [6.408, 5.785, 0.86], [4.426, 2.646, 4.98], [4.636, 9.782, 1.348], [4.403, 7.236, 1.293], [6.487, 7.201, 3.967], [9.116, 4.621, 10.16], [5.412, 5.225, 6.098], [4.125, 0.307, 6.189], [0.399, 5.683, 3.242], [2.487, 8.663, 9.252], [2.365, 1.132, 9.961], [7.216, 10.177, 10.093], [7.664, 4.997, 5.412], [6.764, 2.656, 0.727], [8.924, 3.691, 7.85], [4.58, 2.263, 2.798], [3.924, 7.539, 5.297], [0.047, 8.012, 1.064], [0.713, 0.254, 2.551], [3.108, 10.109, 3.802], [4.09, 5.182, 3.373], [5.737, 2.094, 8.303], [4.502, 6.426, 8.973], [9.002, 3.435, 2.66]]}}, "run_times": ["melt and quenches on learned NEPs in LAMMPS, and an anneal on PET-MAD-S 1.6, 6 runs (100 atoms): 4,897 to 5,192 s each on 4 vCPUs (AMD EPYC).", "r²SCAN+rVV10 relaxation in VASP, 6 runs (100 atoms): 360 to 517 s each on 16 vCPUs (AMD EPYC, Intel Xeon).", "r²SCAN response to a field in VASP (100 atoms): 1,943 s on 16 vCPUs (AMD EPYC).", "r²SCAN+rVV10 force constants in VASP (100 atoms): 588 s on 16 vCPUs (AMD EPYC).", "r²SCAN+rVV10 elastic constants in VASP, 6 runs (100 atoms): 465 to 912 s each on 16 vCPUs (AMD EPYC, Intel Xeon).", "HSE06 levels in VASP, 4 runs (100 atoms): 61 to 324 s each on 16 vCPUs (Intel Xeon).", "r²SCAN optical spectrum in VASP, 4 runs (100 atoms): 327 to 409 s each on 16 vCPUs (AMD EPYC, Intel Xeon).", "r²SCAN response to a field in VASP, with no result, 3 runs: 62 to 73 s each on 16 vCPUs (AMD EPYC)."]}